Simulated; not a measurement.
{"formula": "Bi2O3", "space_group": "Pccn", "property": "point defect", "of": {"defect": "interstitial Bi"}, "method": {"name": "r²SCAN supercell at one k-point, searched from several starting structures in PBEsol, corrected for its size, and set against HSE06's band edges", "program": "VASP 6.6.1, with our DFT code for the band edges and the permittivity, and pydefect 0.10.1 for the correction", "known_error": "This sort of defect wasn't checked systematically, but donors' levels deeper than 0.1 eV were 0.4 eV from measured ones on average, and anion vacancies' 0.6 eV; formation energies were 0.5 eV off for Schottky and Frenkel pairs, nearly all in halides, and a like calculation of neutral oxygen vacancies was 0.8 eV off."}, "notes": ["Charges from +3 to −3 were calculated, in a supercell of 80 atoms whose images lie 11.2 Å apart. There, at one mean-value k-point, away from Γ, VASP relaxed 27 defect structures with PBEsol, and then, with r²SCAN, the best at each charge that the defect held. A relaxation stops, often at its first step in the second functional, once it is predicted to gain under 4 meV more in the first or 8 meV in the second, and that gain is counted. One that runs out of steps may have up to 50 meV left. The size correction (after Kumagai and Oba) uses a static permittivity of 15 to 63 by axis.", "The band edges are HSE06's, by our DFT code, 3.3 eV apart. Aligned by the mean electrostatic potential, HSE06's valence-band top lies 0.44 eV below r²SCAN's, and its conduction-band bottom 0.17 eV above r²SCAN's, whose gap is 2.67 eV with the supercell's settings. These values leave out spin–orbit coupling, which narrows the ground state's gap by 0.09 eV. Unless it is said below, a deep level stays put while those edges move, so its depth changes by that edge's shift.", "Each charge's spin was chosen in PBEsol, at a k-point that splits degenerate levels, so a higher one may be the true one. Only its likeliest places were calculated, so a lower one may have been missed. Only the nearest neighbours are listed, so longer bonds may be left out."], "caution": "Some of these results are doubtful; see the notes after them.", "values": {"stable_charges": null, "transition_levels": null, "formation_energy_with_fermi_level_at_valence_band_top_eV": null, "formation_energy_with_fermi_level_in_mid_gap_eV": null}, "structure": {"cell": {"a": 5.118, "b": 12.689, "c": 5.602}, "sites": [["Bi", "8e", 0.0418, 0.1261, 0.1823], ["O", "4c", 0.25, 0.25, 0.4902], ["O", "8e", 0.1256, 0.0575, 0.8343]], "relaxed_in": "r²SCAN", "starting_structure": "a measured one from the Crystallography Open Database"}, "ground_state": {"method": "r²SCAN", "program": "our DFT code", "energy_above_hull_meV_per_atom": 0, "magnetic_order": "none"}, "notes_on_the_results": {"notes": ["The defect's levels aren't settled, since at a charge of −3 the whole cell rearranged. Started from the same rearrangement, the perfect supercell gains nothing that matters in PBEsol, so the rearrangement is the defect's own, and reaches too far for this cell.", "The study goes on without counting those runs of the defect, so none of the numbers below is settled. As the Fermi level rises through the gap, the defect's charge goes from +3 to +1, then −1, then −3. (+3/+1) lies 2.29 eV above the valence-band top and 0.99 eV below the conduction-band bottom. It takes more than one electron at once (negative U), and there the charge +2 lies 0.33 eV higher with its electron self-trapped (and its self-interaction taken out). (+1/−1) lies 2.55 eV above the valence-band top and 0.73 eV below the conduction-band bottom. It takes more than one electron at once (negative U), and there the charge 0 lies 0.36 eV higher. (−1/−3) lies 3.09 eV above the valence-band top and 0.18 eV below the conduction-band bottom. It takes more than one electron at once, but there the charge −2 lies 0.10 eV higher, so near that a negative U isn't shown.", "At a charge of +3, it has 4 O at 2.08 to 2.45 Å, and one O atom has moved 1.6 Å away from it. At a charge of +1, it has 2 O at 2.12 Å, and one Bi atom has moved 1.4 Å away from it. At a charge of −1, it has 2 O at 2.47 to 2.50 Å and 1 Bi at 2.82 Å, and one Bi atom has moved 1.2 Å away from it. At a charge of −3, it has 4 Bi at 2.80 to 3.22 Å and 2 O at 3.35 to 3.41 Å, and one Bi atom has moved 1.1 Å away from it.", "Formation energy, not settled: 1.29 eV with the Fermi level in mid-gap (−3.62 eV at the valence-band top and 2.42 eV at the conduction-band bottom), under the conditions of growth that favour the defect most, with a chemical potential, counted from the element at 0 K, of 0.00 eV for Bi, in equilibrium with elemental Bi. Under the conditions that favour it least, it costs 1.55 eV more. Where the energy is below zero, the defect would form until it had moved the Fermi level.", "At a charge of −1 the defect can capture a hole from the valence-band top, which frees 2.19 eV. Its luminescence isn't settled, since its levels aren't, so these numbers are only for information. The atoms then rearrange, by 92.4 amu^½ Å in mass-weighted distance, and give 0.73 eV to phonons, so the emission peaks at 1.46 eV. Of that relaxation, 0.25 eV is the correction for the cell's size, mostly for the ions' polarisation beyond it. The motion and its forces are only those within the cell. An atom moves by 1.5 Å or more, so that distance is too long if a like site lies nearer. By the forces that set off that motion, the phonons' mean energy is 30 meV, and so the Huang–Rhys factor is 25. That makes the band 0.35 eV wide at half its height in the cold, and 0.48 eV at 300 K. The two states' parabolas cross 0.72 eV up, which is the classical barrier to capture without light. Any error in HSE06's gap passes into these energies. This capture is at the level (0/−1), 2.19 eV above the valence-band top and 1.08 eV below the conduction-band bottom. That isn't among the levels above, since the state at a charge of 0 misses being stable by 0.36 eV where it comes nearest. In that state, with one unpaired electron and 33% of the atoms' spin on one Bi, it has 2 O at 2.15 to 2.28 Å, and one Bi atom has moved 1.4 Å away from it.", "At a charge of −3 at least one starting structure didn't settle, or rearranged the whole cell, and is left out. That near the conduction-band bottom, and at so high a charge, (−1/−3) may not lie in the gap at all, given the error of the correction for the cell's size. The search stops at a charge of +3, though the defect has more electrons to lose. So a level may be missing, and the formation energy too high where the Fermi level is low.", "These further numbers aren't settled. Another state at a charge of −3 isn't counted, since the whole cell rearranged. If it is counted, then by r²SCAN's own states, at +3, +2, +1, 0, −1, −2 and −3, without the trapped one, (−1/−3) lies 0.60 eV below the conduction-band bottom.", "Another form of this crystal is 3 meV per atom lower, so this one may be unstable to a distortion that this supercell can't hold.", "The remaining notes are on the crystal's structure and ground state.", "Without spin–orbit coupling, a wide gap in r²SCAN of an oxide of Bi is typically within about 10% of the measured edge of absorption."]}, "run_times": {"this_property": ["Our DFT code, r²SCAN single point (20 atoms, 24 k-points): 14 s on 4 vCPUs (AMD EPYC).", "Our DFT code, HSE06 single point (20 atoms, 24 k-points): 51 s on 16 vCPUs (AMD EPYC).", "Our DFT code, r²SCAN single point with band energies (20 atoms, 64 k-points, bands at 4 k-points): 18 s on 4 vCPUs (AMD EPYC).", "Our DFT code, r²SCAN DFPT Γ-point phonons, permittivity and Born charges with their ground state (20 atoms, 48 k-points, further k-points of its own for the field's response): 1.7 min on 16 vCPUs (AMD EPYC).", "Our DFT code, r²SCAN DFPT Γ-point phonons with their ground state (20 atoms, 168 k-points): 2.4 min on 16 vCPUs (AMD EPYC).", "pydefect, finite-size charge corrections, 43 runs: 2 to 10 s each on 4 vCPUs, summing to 2.2 min.", "Its runs, timed or not, include those on the perfect crystal, and any on an element, but not those behind its hull of competing phases."]}}